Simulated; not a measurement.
{"material": "Nb₄N₅ on 4H-SiC(0001)", "family": "contacts to silicon carbide", "design": {"semiconductor": "4H-SiC", "face": "(0001)", "contact": "Nb4N5"}, "name": "Nb₄N₅ on 4H-SiC(0001)", "semiconductor": "4H-SiC", "semiconductor_face": "(0001)", "contact": "Nb4N5", "contact_structure": "relaxed from COD 1539323", "contact_space_group": "I4/m", "spin": "none, so any magnetic order is left out", "terminating_element": null, "segregated_element": null, "method": "Periodic cells of alternating semiconductor and contact, each with two interfaces and its own orientation of the contact, which takes the strain. The learned potential PET-MAD chose each cell's endings and arrangement. Our DFT code then relaxed all but the semiconductor's middle in r²SCAN (PAW, 480 eV). A barrier joins r²SCAN's Fermi level to the bulk's HSE06 band edges through the electrostatic potential in that middle, with spin–orbit coupling in the valence edge. It is the named face's, and the interface energy is the mean of that face's and the opposite one's. The interface energy is against the bulk semiconductor and the strained contact, whose strain energy is the learned potential's, at the chemical potentials given, which are in the middle of any range that is left free, and against the pure element for any added atoms. That with no reservoir has each cell at the potentials that favour it least, of those that the two crystals allow. A relaxation has settled once its forces are under 0.12 eV/Å and the next step promises under 0.03 eV, or once they are under 0.35 eV/Å and two steps have gained under 0.03 eV.", "check_against_measurements": {"summary": "This method failed its comparison with measurements on such contacts. Against 8 published barriers of cleanly laid or reacted contacts on bare 6H-SiC, it was 0.39 eV off (root mean square), and 0.18 eV too high on average. Seven more, on oxygen-covered 3C-SiC, were 0.71 eV too low. Over all 15, the difference between two contacts was 0.51 eV off, which is worse than the 0.41 eV of predicting none, and had the right sign in only 12 of 23 pairs that differ by 0.2 eV or more. Most compounds, and interface energies, are unchecked. The calculated gaps are 0.11 to 0.14 eV under the measured ones in Hara's thesis (Kyoto University). So these values are this method's, and aren't known to be a real contact's.", "properties": {}}, "notes": ["with one cell, the barrier is that of the arrangement found, and another search could give a different one", "on this polar face the barrier is rough, as the potential's slope in the semiconductor's middle is followed in a straight line to the face", "every interface is clean and at 0 K; the search lets the outer 3 to 4 Å of each crystal mix, which for a reactive metal can take up most or all of the contact, as that may be only 11 Å thick", "the search is short and can miss the lowest arrangement, and the barriers have no image lowering or band bending", "the k-mesh is shifted to leave out the zone's centre, so states at a band's very edge aren't sampled; a negative barrier means that the Fermi level lies in the band, and its size is rough", "VASP supplied the band edges' small steps from the k-mesh to the true extrema, and the spin–orbit shift", "the search could add or remove outer atoms, so the element that meets the contact needn't be the one that usually ends this face"], "electron_barrier_eV": 1.17, "hole_barrier_eV": 1.96, "hse06_band_gap_eV": 3.14, "interface_energy_J_per_m2": 0.47, "interface_energy_with_no_reservoir_J_per_m2": 2.17, "values_are": "means over the cells", "cells_without_a_result": 0, "barrier_standard_error_eV": 0.27, "barrier_standard_error_is": "from the 0.27 eV by which such a contact's cells usually scatter", "chemical_potentials_against_the_elements_eV": {"Si": -0.36, "C": -0.36, "Nb": -1.39, "N": -1.11}, "cells": [{"contact_face": "(211)", "contact_strains_percent": [1.1, -0.1], "area_angstrom2": 41.0, "formula": "C45N30Nb19Si50", "electron_barrier_eV": 1.17, "hole_barrier_eV": 1.96, "interface_energy_J_per_m2": 0.47, "rough_electron_barrier_at_the_opposite_face_eV": 2.03, "k_mesh": [6, 4, 1], "largest_force_eV_per_angstrom": 0.291, "relaxation_settled": true, "thickest_mixed_layer_angstrom": 0.8, "contact_atoms": 49, "contact_atoms_over_3.6_angstrom_from_the_semiconductors": 22, "structure_from_the_learned_potential": {"lattice_angstrom": [[0.0, 5.327, 0.0], [-7.689, -2.664, 0.0], [1.539, 0.694, 37.631]], "species": ["N", "N", "N", "N", "N", "Nb", "Nb", "Nb", "N", "N", "N", "N", "N", "Si", "Si", "Si", "Si", "C", "C", "C", "C", "C", "Si", "Si", "Si", "Si", "Si", "C", "C", "C", "C", "C", "Si", "Si", "Si", "Si", "Si", "C", "C", "C", "C", "C", "Si", "Si", "Si", "Si", "Si", "C", "C", "C", "C", "C", "Si", "Si", "Si", "Si", "Si", "C", "C", "C", "C", "C", "Si", "Si", "Si", "Si", "Si", "C", "C", "C", "C", "C", "Si", "Si", "Si", "Si", "Si", "C", "C", "C", "C", "C", "Si", "Si", "Si", "Si", "Si", "C", "C", "C", "C", "C", "Si", "Si", "Si", "Si", "Si", "C", "C", "C", "C", "C", "Si", "Si", "Si", "Si", "Si", "N", "N", "N", "N", "N", "Si", "Nb", "Nb", "Nb", "Nb", "N", "N", "N", "N", "N", "Nb", "Nb", "Nb", "Nb", "N", "N", "N", "N", "N", "Nb", "Nb", "Nb", "Nb", "N", "N", "N", "N", "N", "Nb", "Nb", "Nb", "Nb"], "cartesian_positions_angstrom": [[-1.372, 2.724, -15.642], [-5.94, 0.034, -15.62], [-7.496, -2.6, -15.634], [-2.936, 0.113, -15.653], [-4.437, 2.763, -15.568], [-1.342, 1.051, -14.656], [-4.385, 0.909, -14.594], [-5.903, -1.714, -14.57], [-2.7, 1.556, -13.014], [-4.629, -0.484, -12.963], [-6.365, 1.746, -12.957], [-7.628, -0.959, -12.841], [-1.547, 4.405, -12.762], [-6.119, 0.176, -12.255], [-1.53, 2.648, -12.287], [-3.047, -0.024, -12.239], [-7.665, 2.592, -12.216], [-6.162, 0.017, -10.41], [-1.539, 2.65, -10.42], [-3.084, -0.004, -10.395], [-7.689, 2.656, -10.374], [-4.613, 2.661, -10.266], [-4.622, -0.942, -9.795], [-3.131, 1.794, -9.786], [-6.098, 1.804, -9.762], [-7.686, -0.885, -9.768], [-1.546, 4.434, -9.76], [-7.688, -0.889, -7.884], [-1.542, 4.432, -7.881], [-4.618, -0.872, -7.874], [-3.061, 1.767, -7.87], [-6.163, 1.769, -7.857], [-3.088, 3.546, -7.253], [-6.143, -1.778, -7.248], [-4.611, 0.892, -7.246], [-1.537, 0.885, -7.248], [-7.689, 0.886, -7.243], [-1.534, 0.884, -5.35], [-6.153, -1.774, -5.349], [-7.693, 0.884, -5.347], [-3.076, 3.552, -5.351], [-4.612, 0.891, -5.346], [-7.689, -0.89, -4.726], [-4.614, -0.886, -4.73], [-6.152, 1.775, -4.73], [-1.539, 4.437, -4.728], [-3.075, 1.775, -4.73], [-7.69, -0.888, -2.836], [-4.614, -0.888, -2.836], [-6.152, 1.776, -2.836], [-1.538, 4.44, -2.836], [-3.076, 1.776, -2.836], [-6.152, 0.0, -2.205], [-3.076, 0.0, -2.205], [-4.614, 2.664, -2.205], [0.0, 0.0, -2.205], [-1.538, 2.664, -2.205], [-6.152, 0.0, -0.312], [-3.076, 0.0, -0.312], [-4.614, 2.664, -0.312], [0.0, 0.0, -0.312], [-1.538, 2.664, -0.312], [-7.69, -0.888, 0.312], [-4.614, -0.888, 0.312], [-6.152, 1.776, 0.312], [-1.538, 4.44, 0.312], [-3.076, 1.776, 0.312], [-7.69, -0.888, 2.199], [-4.614, -0.888, 2.199], [-6.152, 1.776, 2.199], [-1.538, 4.44, 2.199], [-3.076, 1.776, 2.199], [-1.538, 0.888, 2.83], [-6.152, -1.776, 2.83], [-7.69, 0.888, 2.83], [-3.076, 3.552, 2.83], [-4.614, 0.888, 2.83], [-1.536, 0.891, 4.727], [-6.15, -1.776, 4.729], [-7.688, 0.89, 4.728], [-3.075, 3.555, 4.729], [-4.614, 0.89, 4.729], [-7.686, -0.887, 5.346], [-4.614, -0.885, 5.349], [-6.152, 1.776, 5.352], [-1.535, 4.443, 5.346], [-3.075, 1.778, 5.344], [-3.075, 1.776, 7.236], [-7.686, -0.887, 7.239], [-1.533, 4.444, 7.242], [-4.618, -0.888, 7.245], [-6.154, 1.775, 7.25], [-3.076, -0.002, 7.859], [-1.534, 2.664, 7.856], [-4.613, 2.662, 7.864], [-6.157, -0.002, 7.879], [-7.687, -2.654, 7.877], [-1.536, 2.666, 9.748], [-3.073, -0.004, 9.758], [-4.609, 2.661, 9.762], [-6.159, -0.004, 9.791], [-7.681, -2.645, 9.792], [-1.528, 4.443, 10.366], [-3.072, 1.767, 10.355], [-4.608, -0.892, 10.384], [-6.14, 1.779, 10.39], [-0.018, 1.795, 10.434], [-4.603, -0.881, 12.112], [-1.516, 4.347, 12.11], [-2.981, 1.782, 12.104], [-6.104, 1.794, 12.124], [-0.172, 1.87, 12.218], [-1.671, 2.735, 12.768], [-4.612, 2.669, 13.356], [-6.073, 0.015, 13.353], [-7.612, 2.648, 13.385], [-3.064, -0.038, 13.37], [-2.65, 3.304, 14.228], [-6.025, -1.755, 14.596], [-1.446, 0.849, 14.561], [-4.554, 0.774, 14.58], [-7.632, 0.884, 14.547], [-3.018, 1.691, 15.704], [-1.488, 4.367, 15.81], [-7.502, -0.866, 15.802], [-6.007, 1.734, 15.777], [-7.614, 2.621, 16.979], [-2.989, -0.028, 17.003], [-6.046, -0.03, 17.043], [-1.48, 2.548, 17.008], [-4.482, 2.576, 17.089], [-6.1, -1.783, 18.196], [-4.572, 0.732, 18.257], [-2.86, 3.586, 18.276], [-1.382, 0.752, 18.342], [-2.961, 1.746, 19.431], [-6.009, 1.728, 19.491], [-1.408, 4.385, 19.521], [-4.495, -1.055, 19.487], [-7.527, -0.984, 19.564], [-1.454, 2.653, 20.719], [-7.605, 2.498, 20.806], [-5.89, -0.043, 20.743], [-4.442, 2.49, 20.833]]}, "structure_relaxed_in_r2scan": {"lattice_angstrom": [[0.0, 5.327, 0.0], [-7.689, -2.664, 0.0], [1.548, 0.647, 37.661]], "species": ["N", "N", "N", "N", "N", "Nb", "Nb", "Nb", "N", "N", "N", "N", "N", "Si", "Si", "Si", "Si", "C", "C", "C", "C", "C", "Si", "Si", "Si", "Si", "Si", "C", "C", "C", "C", "C", "Si", "Si", "Si", "Si", "Si", "C", "C", "C", "C", "C", "Si", "Si", "Si", "Si", "Si", "C", "C", "C", "C", "C", "Si", "Si", "Si", "Si", "Si", "C", "C", "C", "C", "C", "Si", "Si", "Si", "Si", "Si", "C", "C", "C", "C", "C", "Si", "Si", "Si", "Si", "Si", "C", "C", "C", "C", "C", "Si", "Si", "Si", "Si", "Si", "C", "C", "C", "C", "C", "Si", "Si", "Si", "Si", "Si", "C", "C", "C", "C", "C", "Si", "Si", "Si", "Si", "Si", "N", "N", "N", "N", "N", "Si", "Nb", "Nb", "Nb", "Nb", "N", "N", "N", "N", "N", "Nb", "Nb", "Nb", "Nb", "N", "N", "N", "N", "N", "Nb", "Nb", "Nb", "Nb", "N", "N", "N", "N", "N", "Nb", "Nb", "Nb", "Nb"], "cartesian_positions_angstrom": [[-1.436, 2.775, -15.659], [-6.016, 0.078, -15.638], [-7.602, -2.52, -15.678], [-2.925, 0.302, -15.635], [-4.453, 2.895, -15.662], [-1.405, 1.127, -14.682], [-4.654, 1.034, -14.553], [-5.939, -1.805, -14.486], [-2.682, 1.552, -12.993], [-4.631, -0.497, -12.973], [-6.352, 1.727, -12.992], [-7.614, -0.962, -12.827], [-1.534, 4.398, -12.756], [-6.112, 0.126, -12.231], [-1.537, 2.655, -12.248], [-3.049, -0.027, -12.241], [-7.669, 2.585, -12.21], [-6.152, 0.017, -10.399], [-1.532, 2.648, -10.402], [-3.079, -0.006, -10.398], [-7.676, 2.65, -10.375], [-4.607, 2.664, -10.326], [-4.609, -0.945, -9.788], [-3.13, 1.792, -9.781], [-6.084, 1.805, -9.755], [-7.679, -0.89, -9.761], [-1.542, 4.434, -9.756], [-7.684, -0.893, -7.882], [-1.538, 4.432, -7.879], [-4.615, -0.873, -7.876], [-3.06, 1.765, -7.873], [-6.16, 1.767, -7.86], [-3.084, 3.545, -7.254], [-6.141, -1.779, -7.247], [-4.61, 0.889, -7.244], [-1.537, 0.884, -7.246], [-7.687, 0.883, -7.242], [-1.534, 0.883, -5.348], [-6.152, -1.775, -5.348], [-7.692, 0.883, -5.346], [-3.076, 3.551, -5.352], [-4.612, 0.89, -5.344], [-7.689, -0.891, -4.726], [-4.613, -0.887, -4.729], [-6.152, 1.775, -4.729], [-1.538, 4.436, -4.727], [-3.074, 1.775, -4.729], [-7.69, -0.888, -2.836], [-4.614, -0.888, -2.836], [-6.152, 1.776, -2.836], [-1.538, 4.44, -2.836], [-3.076, 1.776, -2.836], [-6.152, 0.0, -2.205], [-3.076, 0.0, -2.205], [-4.614, 2.664, -2.205], [0.0, 0.0, -2.205], [-1.538, 2.664, -2.205], [-6.152, 0.0, -0.312], [-3.076, 0.0, -0.312], [-4.614, 2.664, -0.312], [0.0, 0.0, -0.312], [-1.538, 2.664, -0.312], [-7.69, -0.888, 0.312], [-4.614, -0.888, 0.312], [-6.152, 1.776, 0.312], [-1.538, 4.44, 0.312], [-3.076, 1.776, 0.312], [-7.69, -0.888, 2.199], [-4.614, -0.888, 2.199], [-6.152, 1.776, 2.199], [-1.538, 4.44, 2.199], [-3.076, 1.776, 2.199], [-1.538, 0.888, 2.83], [-6.152, -1.776, 2.83], [-7.69, 0.888, 2.83], [-3.076, 3.552, 2.83], [-4.614, 0.888, 2.83], [-1.536, 0.888, 4.726], [-6.15, -1.777, 4.728], [-7.688, 0.888, 4.728], [-3.074, 3.552, 4.728], [-4.613, 0.888, 4.729], [-7.688, -0.889, 5.345], [-4.613, -0.888, 5.349], [-6.151, 1.775, 5.351], [-1.535, 4.44, 5.348], [-3.074, 1.775, 5.345], [-3.07, 1.774, 7.235], [-7.686, -0.889, 7.234], [-1.532, 4.44, 7.241], [-4.612, -0.888, 7.243], [-6.15, 1.774, 7.249], [-3.071, -0.0, 7.866], [-1.531, 2.662, 7.861], [-4.606, 2.661, 7.866], [-6.155, -0.006, 7.874], [-7.688, -2.656, 7.875], [-1.531, 2.664, 9.75], [-3.068, -0.002, 9.766], [-4.6, 2.657, 9.765], [-6.158, -0.01, 9.778], [-7.687, -2.65, 9.782], [-1.529, 4.434, 10.375], [-3.06, 1.77, 10.375], [-4.608, -0.893, 10.375], [-6.144, 1.775, 10.363], [-0.013, 1.787, 10.429], [-4.596, -0.871, 12.115], [-1.523, 4.334, 12.123], [-2.948, 1.789, 12.137], [-6.129, 1.784, 12.097], [-0.142, 1.852, 12.218], [-1.618, 2.735, 12.852], [-4.632, 2.635, 13.377], [-6.02, 0.067, 13.342], [-7.611, 2.649, 13.375], [-3.086, -0.015, 13.356], [-2.699, 3.38, 14.269], [-6.076, -1.738, 14.568], [-1.5, 0.927, 14.51], [-4.556, 0.706, 14.612], [-7.696, 0.888, 14.455], [-3.098, 1.73, 15.661], [-1.487, 4.419, 15.89], [-7.574, -0.838, 15.715], [-5.98, 1.702, 15.774], [-7.631, 2.632, 16.952], [-3.046, 0.033, 17.024], [-6.093, -0.004, 17.054], [-1.523, 2.557, 17.007], [-4.516, 2.602, 17.079], [-6.181, -1.726, 18.14], [-4.609, 0.779, 18.275], [-2.882, 3.604, 18.244], [-1.4, 0.773, 18.326], [-3.008, 1.775, 19.456], [-6.059, 1.768, 19.48], [-1.464, 4.388, 19.493], [-4.558, -1.035, 19.464], [-7.55, -1.008, 19.608], [-1.604, 2.711, 20.802], [-7.635, 2.415, 20.724], [-5.92, -0.0, 20.746], [-4.527, 2.534, 20.889]]}}], "notes_on_the_results": {"notes": ["the search could add or remove atoms at the chemical potentials given, as if from a reservoir, and the interface energy includes what that gained; had the two crystals been their only source, with pure elements left over, the same cells would give 2.17 J/m², or less if those elements reacted in turn"]}, "run_times": ["structure search with the learned potential PET-MAD, 7 runs (134 to 234 atoms): 641 to 1,197 s each on 16 vCPUs (AMD EPYC).", "r²SCAN relaxation in our DFT code (144 atoms): 330 s on 16 vCPUs (AMD EPYC).", "r²SCAN single point in our DFT code (144 atoms): 282 s on 16 vCPUs (AMD EPYC)."]}